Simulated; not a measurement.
{"formula": "Co2Ge3", "space_group": "C2/c", "property": "magnetic moments under pressure", "method": {"name": "r²SCAN, from cells of slightly less and more volume with the shape and atoms relaxed, at 0 K", "program": "dft", "known_error": "In our tests of r²SCAN on three strongly magnetic metals, the net moment's fall with pressure was within 12% of the measured one in two of them, but three times too small in YFe₂, and in 29 crystals whose d ln m/d ln V was 1 or more, another meta-GGA found no magnetic order in half, and typically differed by a factor of two in the rest."}, "notes": ["The remaining notes are on the crystal's structure and ground state.", "r²SCAN puts the magnetic metals Cr, Fe and Co too low in energy beside many of their compounds, so one that has been made can seem unstable, most of all where that element is among its competing phases."], "caution": "The crystal's structure or ground state is in some doubt; see the notes after the results.", "values": {"log_moment_slope_with_log_volume": null, "hydrostatic_bulk_modulus_GPa": 126}, "structure": {"cell": {"a": 10.646, "b": 5.029, "c": 6.586, "beta": 123.82}, "sites": [["Co", "8f", 0.0666, 0.2391, 0.4964], ["Ge", "4e", 0, 0.6183, 0.25], ["Ge", "8f", 0.1856, 0.1031, 0.2807]], "relaxed_in": "r²SCAN", "starting_structure": "a calculated one from the Alexandria database"}, "ground_state": {"method": "r²SCAN", "program": "dft", "energy_above_hull_meV_per_atom": 99, "magnetic_order": "ferromagnetic", "kind_of_order_is_decided_in_this_method": false}, "notes_on_the_results": {"notes": ["With 2% less and more volume (steps of 0.02 in ln V), and the shape and atoms relaxed, in the same magnetic order, the pressure changes by +2.62 and −2.43 GPa, which is a bulk modulus of 126 GPa. Each 1% of volume changes a by 0.21%, b by 0.62% and c by 0.17%, and the angles too.", "The moments are too weak for a slope, at 0.049 μB per atom. From the squeezed cell to the stretched one, the integral of the spin density's size is 0.045, 0.049 and 0.053 μB per atom.", "The remaining notes are on the crystal's structure and ground state.", "The magnetic order is undecided, since the lowest states are too close to rank with confidence. DFT often gives a metal weak moments that the real one lacks, so this one's may not be real."]}, "run_times": {"this_property": ["r²SCAN relaxation in a fixed cell, 7 runs (10 atoms, 600 k-points, spin-polarised): from 40 s (2 steps) to 76 s (4 steps) on 16 vCPUs (AMD EPYC), summing to 7.0 min."]}}